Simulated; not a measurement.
{"formula": "Mg", "space_group": "P6_3/mmc", "property": "the elastic constants, and the bulk, shear and Young's moduli", "method": {"name": "small strains, starting from the crystal as relaxed in SCAN", "program": "VASP 6.6.1", "run_in": "SCAN", "as_run": ["VASP strained the relaxed crystal, in SCAN."], "in_general": "The cell is strained slightly along each independent direction, its atoms are relaxed, and the elastic constants are read from the stresses, in the ground state's own method and magnetic order. The moduli are Hill's means for a dense polycrystal at 0 K. They say how a perfect crystal gives at first, and nothing of when it yields or breaks. Our DFT code, VASP or ABINIT gives the forces and stresses, and our own scripts fit the constants to them. Outside our DFT code they also relax the atoms, and they correct VASP's stress for its cutoff."}, "notes": ["VASP strained the relaxed crystal, in SCAN."], "structure": {"cell": {"a": 3.156, "c": 5.216}, "sites": [["Mg", "2c", "1/3", "2/3", 0.25]], "relaxed_in": "SCAN", "starting_structure": "a measured one from the Crystallography Open Database"}, "values": {"bulk_modulus_in_GPa": 39, "shear_modulus_in_GPa": 22, "Young's_modulus_in_GPa": 55}, "notes_on_the_results": {"notes": ["Elastic constants in GPa (atoms relaxed under strains of about 2%, x along a and y in the plane of a and b): C₁₁ = 72.9, C₁₂ = 29.0, C₁₃ = 22.0, C₃₃ = 64.6, C₄₄ = 21.0.", "A polycrystal, by Hill's mean: bulk modulus 39.4 GPa, shear modulus 21.9 GPa, Young's modulus 55.5 GPa, Poisson's ratio 0.27."]}, "run_times": {"this_calculation": ["The learned potential PET-OMat, finite-difference Hessian to precondition DFT's relaxation, 4 runs (2 atoms): 1 to 11 s each on 4 vCPUs (Intel Xeon), summing to 23 s.", "VASP, SCAN relaxation in a fixed cell for the elastic constants, 2 runs (2 atoms, 10,816 k-points, 1 step): 61 to 66 s each on 16 vCPUs (AMD EPYC).", "VASP, SCAN relaxation in a fixed cell for the elastic constants, 2 runs (2 atoms, 10,816 k-points, 2 steps): 2.6 to 4.5 min each on 32 vCPUs.", "Together these used 4.4 vCPU-hours."]}}